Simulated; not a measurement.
{"formula": "Ca2Zn2Ge3", "space_group": "Cmcm", "property": "Bader charges", "method": {"name": "r²SCAN, with Bader's analysis of the density", "program": "our DFT code", "known_error": "In our tests on over 100 crystals, our DFT code's and VASP's mean charges of an element differed by 0.01 e in the median, and by about 0.3 e at most, in perchlorates, where our DFT code's match a calculation with all the electrons."}, "notes": ["A Bader charge is not an oxidation state: in a salt it's usually smaller, and in an alloy it also counts how the atoms share the space.", "Our own script averages the atoms' charges, and gives any maximum of the density on a bond between two like atoms of a non-metal or metalloid to those atoms.", "Electrons between the atoms, as in an electride, count as an atom's unless the density has a maximum there."], "structure": {"cell": {"a": 4.524, "b": 18.486, "c": 6.776}, "sites": [["Ca", "4c", 0, 0.0493, 0.25], ["Ca", "4c", 0, 0.8466, 0.25], ["Zn", "8f", 0, 0.3098, 0.5597], ["Ge", "4c", 0, 0.2236, 0.25], ["Ge", "8f", 0, 0.4377, 0.0672]], "relaxed_in": "r²SCAN", "starting_structure": "a calculated one from the Alexandria database"}, "values": {"mean_charges_e": {"Ca": 1.36, "Zn": 0.07, "Ge": -0.96}, "mean_basin_volumes_Å3": {"Ca": 14.2, "Zn": 16.6, "Ge": 26.7}}, "ground_state": {"method": "r²SCAN", "program": "our DFT code", "energy_above_hull_meV_per_atom": 63, "magnetic_order": "none"}, "run_times": {"this_property": ["Our DFT code, r²SCAN single point with Bader charges (14 atoms, 360 k-points): 18 s on 16 vCPUs (AMD EPYC)."]}}